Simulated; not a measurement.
{"formula": "VOF3", "space_group": "Pc", "property": "effective masses", "method": {"name": "r²SCAN+rVV10 without spin–orbit coupling or phonons, as the bare bands' conductivity masses, averaged over each edge's carriers at 300 K", "program": "The DFT code and BoltzTraP2 26.3.1"}, "notes": ["The layers lie in the bc plane.", "A carrier's mass is the harmonic mean over directions.", "The distance to the next band is the least at one k-point, among the states within 0.1 eV of the edge.", "Values are capped at 50 mₑ. A heavier mass is only rough, and the interpolation's noise can make it far too light.", "Coordinates of k are in the reciprocal axes of the conventional cell.", "The remaining notes are on the crystal's structure and ground state.", "In our tests on thirteen oxides of pentavalent V, the gap in r²SCAN was from 13% narrower than the measured one to 30% wider, and more often wider."], "caution": "Some of these results are doubtful; see the notes after them.", "structure": {"cell": {"a": 5.152, "b": 5.005, "c": 5.406, "beta": 118.71}, "sites": [["V", "2a", 0, 0.2326, 0], ["O", "2a", 0.0885, 0.0578, 0.2786], ["F", "2a", 0.336, 0.3586, 0.0507], ["F", "2a", 0.6408, 0.1324, 0.772], ["F", "2a", 0.8856, 0.4604, 0.5811]], "relaxed_in": "r²SCAN+rVV10", "starting_structure": "a calculated one from the Materials Project"}, "values": {"electron_mass_mₑ": 5.8, "electron_masses_by_direction_mₑ": {"along c": 2.2, "along b": 15, "normal to the bc plane": "over 50"}, "electron_mass_within_layers_mₑ": 3.9, "electron_density_of_states_mass_mₑ": 13, "effective_density_of_conduction_states_at_300_K_per_cm3": 1.1e+21, "conduction_bottom_at": "zone-boundary point k = (0, 0.5, 0)", "distance_to_the_next_conduction_band_eV": 0.01, "hole_mass_mₑ": 14, "hole_masses_by_direction_mₑ": {"at 15° from the normal to the bc plane": 7.0, "at 15° from c": 14, "along b": "over 50"}, "hole_mass_within_layers_mₑ": 24, "hole_density_of_states_mass_mₑ": 17, "effective_density_of_valence_states_at_300_K_per_cm3": 1.8e+21, "valence_top_at": "Γ", "distance_to_the_next_valence_band_eV": 0.04}, "ground_state": {"method": "r²SCAN+rVV10", "program": "dft", "energy_above_hull_meV_per_atom": 18, "magnetic_order": "none"}, "notes_on_the_results": {"notes": ["Electrons, whose edge lies at the zone-boundary point k = (0, 0.5, 0): 2.25 mₑ along c, 14.6 along b and 190 normal to the bc plane, with a harmonic mean of 5.80. Within the layers the mass runs from 2.25 mₑ along c to 14.6 along b, with a harmonic mean of 3.90. Their density-of-states mass, with all bands and valleys, is 12.6 mₑ. At the edge's own wavevector, the next band lies 0.23 eV higher. Among the states within 0.1 eV of the edge, that vertical distance falls to about 0.01 eV.", "Holes, whose edge lies at Γ: 7.01 mₑ at 15° from the normal to the bc plane, 13.9 at 15° from c and 150 along b, with a harmonic mean of 13.6. Within the layers the mass runs from 13.0 mₑ along c to 150 along b, with a harmonic mean of 24.0, or 20.6 with the heavier counted as 50. Their density-of-states mass, with all bands and valleys, is 17.0 mₑ. At the edge's own wavevector, the next band lies 0.10 eV lower. Among the states within 0.1 eV of the edge, that vertical distance falls to about 0.04 eV.", "The remaining notes are on the crystal's structure and ground state.", "The crystal lies 18 meV per atom above another structure of this formula, one from our own calculations in space group P2_1/c."], "on_the_method": {"known_error": "We have no test on bands as narrow as its electrons' and holes', whose masses depend strongly on the functional, and whose real carriers often hop as small polarons."}}, "run_times": {"this_property": ["r²SCAN+rVV10 single point with band energies, 4 runs (10 atoms, 72 k-points): from 8 s (bands at 130 k-points) to 12 s (bands at 320 k-points) on 16 vCPUs (AMD EPYC), summing to 42 s.", "r²SCAN+rVV10 single point with band energies (10 atoms, 72 k-points, bands at 103 k-points): 16 s on 4 vCPUs (AMD EPYC).", "BoltzTraP2, band interpolation and Boltzmann transport (10 atoms, 6 bands, 488 irreducible k-points): 13 s on 4 vCPUs (AMD EPYC).", "Together these used 13 vCPU-minutes."]}}